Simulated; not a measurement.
{"step": "Ta(CH3O)2(NH3)* → Ta(CH3O)(NH3)* + CH3O*", "face": "ε-TaN(10-11)", "about": "Part of a network of reactions for the thermal atomic layer deposition of TaN on itself. The slab was cut from the crystal at rev-vdW-DF2's lattice (a = 5.210, c = 2.913 Å), and is 9.2 Å thick, with its lowest 58% of atoms held and N outermost. In rev-vdW-DF2 it had the lowest surface energy of 12 endings with the film's own formula, of 4 low-index faces that aren't polar, each in its smallest cell. In rev-vdW-DF2's tests of this slab with Cl, CO and an adatom, a finer k-mesh than the energies' moved an energy of adsorption by up to 0.02 eV (0.7%), a wider cell (where the site was the same) by 0.006 eV (0.3%), and more held layers by 0.03 eV (1.1%), where the percentages are of those energies' mean size. Vibrations are taken on a rigid slab, so by the reduced mass the stretch of a bond to one of its N, other than H's, can be a quarter or more too low. The film is taken to be this form of the crystal, though it may grow in another, or be amorphous.", "method": "Plane-wave PAW DFT in our DFT code. rev-vdW-DF2 made the structures and vibrations, from starts that learned potentials proposed, and r²SCAN+rVV10, optB88-vdW and RPBE are single points on those structures. optB88-vdW is close kin to rev-vdW-DF2, so their agreement shows little, and RPBE has no dispersion, so it binds large fragments too weakly. A star marks what is adsorbed. Each fragment is alone in its cell on a clean face, where a film that grows is crowded and rough. Energies are electronic, with no zero-point energy unless they say so. The slab is Ta48N48, with its lowest 56 atoms held, in a cell of 1.12 nm² by 27.5 Å, with a dipole correction. Its k-mesh is 2×2 shifted for structures and 3×3 shifted for energies, which are extrapolated from a Gaussian smearing of 0.2 eV. Each energy had a search for lower electronic states. rev-vdW-DF2's also tested for a magnet, and the other methods have spin only where it found one. Wavenumbers are with the slab held still, so by the reduced mass the stretch of a bond to one of its atoms is too low, by up to about half where that atom is much the lighter. Reactants and products are each at their lowest found, and apart, from runs that aren't among those timed here. Atoms count as bonded within 1.22 times the sum of their covalent radii plus 0.1 Å, and hollows of different stacking aren't told apart.", "search": "The learned potential PET-MAD began 18 scans and 40 guesses with the bonds half made, and refined the lowest, which it also tried at 24 other places. Another learned potential climbed from 32 copies of the lowest tops. DFT tried 3 of the lowest paths, and a lower one may exist. Moves between sites and conformers are taken to be faster than the step. One calculator jumped between all these structures, which is the likely cause of any warning on its trajectory's energy.", "known_errors": ["Against 15 barriers of small molecules on Ru, Rh, Ir and NiAl, derived from measurements (three are those of functionals that match molecular beams, one of them RPBE), the mean absolute error was 0.41 eV (46% of the mean size) in rev-vdW-DF2, 0.50 (55%) in r²SCAN+rVV10, 0.35 (39%) in optB88-vdW and 0.16 (18%) in RPBE. On average rev-vdW-DF2 put the 7 from the gas 0.56 eV (77%) too low, the 5 splittings on the surface 0.29 eV (31%) too low and the 3 recombinations 0.28 eV (22%) too high. In rev-vdW-DF2, 29 differences between them of over 0.2 eV (0.87 on average) were 58% off, and 86% had the right sign. So rev-vdW-DF2 missed our pass mark (0.2 eV and 25%, with differences under 50% off and 85% right in sign). RPBE met it. Trends between faces are barely tested. No measured case had a halogen, a precursor or a large ligand, or was on Mo or a silicide.", "In all 26 whole reactions that were checked against tabulated enthalpies (of metal halides, carbonyls and RuO₄), all four methods put the way from the gaseous precursor to the film too far uphill, by a mean 1.6 to 1.9 eV a molecule (47% to 57% of the mean size). Their spread doesn't show this error, and how it's shared among the steps is unknown.", "A random 162 steps were searched again on PET-MAD alone, about three times as hard and from another seed. In rev-vdW-DF2 its top was over 0.1 eV lower (about 14% of a typical barrier) in 24, and that much higher in 11. Only 10 of the lower ones were converged saddles that lead to the products, and those were at most 0.5 eV lower.", "As a test of the program alone, VASP made r²SCAN+rVV10 single points on the same structures for 1099 steps of smaller fragments without spin. Its barriers differed from our DFT code's by a mean 0.004 eV (0.6% of their mean size), and by at most 0.03."], "outcome": "The top is a saddle that was converged on DFT's forces, with a negative curvature along its mode. DFT relaxations from its two sides gave the structures before and after it. Those could stop at 0.05 eV/Å, so either may be a shelf and no true minimum. The Ta–O distance is already 2.70 Å in the minimum before this saddle, which is past what counts as a bond. DFT also followed that first stretch, and its top lies 0.07 eV lower in rev-vdW-DF2, though that is no converged saddle.", "top_above_the_reactants_eV": {"rev-vdW-DF2": 0.81, "r²SCAN+rVV10": 0.86, "optB88-vdW": 0.77, "RPBE": 0.86, "range": "0.09 eV, 11% of their mean size (0.09 eV without RPBE)"}, "reaction_energy_eV": {"rev-vdW-DF2": -0.22, "r²SCAN+rVV10": -0.19, "optB88-vdW": -0.21, "RPBE": -0.21, "range": "0.03 eV, 14% of their mean size (0.03 eV without RPBE)", "signs": "agree"}, "rates": {"about": "By transition-state theory, at kT/h over the highest in free energy of the top and the two sides, with no tunnelling, diffusion or count of equivalent paths. Where two fragments meet, a constant is per site, and is to be multiplied by both coverages. The adsorbate's atoms vibrate harmonically on a rigid slab, with imaginary modes and those under 50 cm⁻¹ raised to that, which understates the entropy of what is loosely bound.", "°C": [200, 300, 400], "forward": {"rev-vdW-DF2_zero_point_change_to_the_top_eV": -0.04, "rev-vdW-DF2_prefactor_over_the_top_at_300_°C_per_s": "2.5e+13", "log10_rate_constant_per_s": {"rev-vdW-DF2": [5.2, 6.7, 7.7], "r²SCAN+rVV10": [4.6, 6.2, 7.3], "optB88-vdW": [5.6, 7.0, 8.0], "RPBE": [4.6, 6.2, 7.3], "range": [1.0, 0.8, 0.7], "range_without_RPBE": [1.0, 0.8, 0.7]}}, "backward": {"rev-vdW-DF2_zero_point_change_to_the_top_eV": -0.04, "rev-vdW-DF2_prefactor_over_the_top_at_300_°C_per_s": "7.8e+12", "log10_rate_constant_per_s": {"rev-vdW-DF2": [2.3, 4.2, 5.5], "r²SCAN+rVV10": [2.0, 3.9, 5.3], "optB88-vdW": [2.8, 4.6, 5.8], "RPBE": [1.9, 3.8, 5.2], "range": [0.9, 0.8, 0.6], "range_without_RPBE": [0.8, 0.7, 0.5]}}}, "in_rev-vdW-DF2": {"apart": {"Ta(CH3O)2(NH3)*": "Ta to 2 N and 4 Ta; O to 1 Ta", "Ta(CH3O)(NH3)*": "Ta to 2 N and 4 Ta", "CH3O*": "O to 2 Ta"}, "along_the_path": {"before": {"eV_against_the_top_on_the_structures_mesh": -0.07, "parting_Ta1–O11_Å": 2.7, "bonded": "Ta to 2 N and 4 Ta; O to 2 Ta"}, "top": {"eV_against_the_top_on_the_structures_mesh": 0.0, "parting_Ta1–O11_Å": 3.2, "bonded": "Ta to 2 N and 4 Ta; O to 2 Ta"}, "after": {"eV_against_the_top_on_the_structures_mesh": -0.95, "parting_Ta1–O11_Å": 4.27, "bonded": "Ta to 2 N and 4 Ta; O to 1 Ta"}}, "at_the_top": {"bonds_to_the_slab_Å": {"Ta1–N(s)": [2.08, 2.08], "Ta1–Ta(s)": [2.78, 2.98, 3.08, 3.54], "O11–Ta(s)": [2.05, 2.38]}, "own_bonds_Å": {"Ta1–O6": 1.91, "C2–O6": 1.41, "C7–O11": 1.43, "Ta1–N12": 2.3}, "bader_charge_e": 0.29, "bader_charges_e": {"Ta1": 1.55, "C2": 0.52, "O6": -1.17, "C7": 0.47, "O11": -1.21, "N12": -1.11}, "work_function_eV": {"clean": 4.28, "with_it": 2.82}, "d_band_centre_of_the_bonded_atoms_when_clean_eV": 0.92, "largest_move_of_a_slab_atom_Å": 0.2, "wavenumbers_cm-1": "70i 46 64 80 82 92 106 119 130 136 144 156 171 188 195 233 354 402 468 527 591 1008 1103 1123 1134 1135 1141 1155 1407 1420 1428 1430 1433 1443 1567 1588 2897 2900 2961 2961 2971 2996 3289 3388 3418", "structure_Å": "Ta1 0.00 0.00 1.07; C2 0.61 2.53 3.03; H3 0.62 2.33 4.12; H4 1.63 2.75 2.69; H5 -0.03 3.40 2.83; O6 0.10 1.41 2.35; C7 -3.06 1.06 2.07; H8 -4.12 1.20 2.33; H9 -2.43 1.73 2.68; H10 -2.78 0.02 2.28; O11 -2.89 1.33 0.68; N12 0.43 -1.63 2.62; H13 1.33 -2.01 2.32; H14 -0.25 -2.40 2.59; H15 0.51 -1.31 3.59; Ta(s) -1.89 0.29 -1.21; Ta(s) 0.10 2.94 -0.89; Ta(s) 0.13 -2.37 -0.90; N(s) 0.16 0.87 -0.81; Ta(s) 2.30 0.20 -0.48; N(s) -1.36 -1.32 0.20; Ta(s) -3.12 2.97 -0.52"}}, "run_times": ["a search for a fragment's poses with the learned potential PET-MAD (111 atoms): 755 s on 16 vCPUs (Intel Xeon).", "a search for a step's saddles with the learned potential PET-MAD (111 atoms): 2,365 s on 16 vCPUs (Intel Xeon).", "rev-vdW-DF2 search for a saddle and its ends in our DFT code, with the learned potential PET-MAD choosing the steps, 3 runs (111 atoms): 832 to 2,201 s each on 16 vCPUs (AMD EPYC).", "rev-vdW-DF2 relaxation of a slab in our DFT code (96 atoms): 72 s on 16 vCPUs (AMD EPYC).", "rev-vdW-DF2 single point on a slab in our DFT code, with a search for lower electronic states, 3 runs (96 to 111 atoms): 88 to 674 s each on 16 vCPUs (AMD EPYC, Intel Xeon).", "r²SCAN+rVV10 single point on a slab in our DFT code, with a search for lower electronic states, 2 runs (96 to 111 atoms): 280 to 589 s each on 16 vCPUs (AMD EPYC, Intel Xeon).", "optB88-vdW single point on a slab in our DFT code, with a search for lower electronic states, 2 runs (96 to 111 atoms): 127 to 244 s each on 16 vCPUs (Intel Xeon).", "RPBE single point on a slab in our DFT code, with a search for lower electronic states, 2 runs (96 to 111 atoms): 103 to 211 s each on 16 vCPUs (Intel Xeon).", "searches for saddles and their ends with a learned potential, and not DFT (111 atoms): 47 s on one shared H100.", "rev-vdW-DF2 force constants of an adsorbate by finite differences in our DFT code, 3 runs (111 atoms): 1,520 to 2,340 s each on 16 vCPUs (Intel Xeon)."]}